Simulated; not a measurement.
{"formula": "Tl3NbSe4", "space_group": "I-43m", "property": "large polarons", "method": {"name": "r²SCAN+rVV10, by Fröhlich's model and Feynman's solution of it, from the band masses, the Born charges and the vibrations at Γ, with the response to a field in r²SCAN", "program": "dft", "known_error": "In our tests on six simple semiconductors and halides, the electrons' coupling lay within 20% of the value that follows from measurements in five (listed by Devreese, arXiv:cond-mat/0004497) and was half of it in CuCl (whose measured phonon we took from memory), and holes, edges of d or f bands and compounds of Pb, Bi or Po weren't tested."}, "notes": ["Spin–orbit coupling is left out. Where an edge is made of the levels of Tl or Se, other than s levels, it can change that carrier's mass severalfold, and the other values change with the mass.", "Masses are in electron masses, at the polar phonons' energy from each band edge, and α is the Fröhlich coupling. The model leaves out short-range forces, which can trap a carrier whatever its α.", "The remaining notes are on the crystal's structure and ground state.", "The gap in r²SCAN+rVV10 is typically 20 to 30% too narrow, by our tests.", "With spin–orbit coupling a gap in r²SCAN+rVV10 is usually too narrow, so it needn't be nearer the real one than the gap without."], "structure": {"cell": {"a": 7.858}, "sites": [["Tl", "6b", 0, 0.5, 0.5], ["Nb", "2a", 0, 0, 0], ["Se", "8c", 0.1768, 0.1768, 0.1768]], "relaxed_in": "r²SCAN+rVV10", "starting_structure": "a calculated one from the Materials Project"}, "values": {"electron_frohlich_coupling": 2.74, "electron_polaron_binding_meV": 37, "electron_polaron_mass_m_e": 2.1, "hole_frohlich_coupling": 2.18, "hole_polaron_binding_meV": 30, "hole_polaron_mass_m_e": 1.1, "mean_longitudinal_polar_phonon_meV": 13}, "ground_state": {"method": "r²SCAN+rVV10", "program": "dft", "energy_above_hull_meV_per_atom": 0, "magnetic_order": "none"}, "notes_on_the_results": {"notes": ["ε∞ is 7.67 and ε₀ is 18.5, and 1/ε∞ − 1/ε₀, as a mean over directions, is 0.0765. The longitudinal polar modes that screen most lie at about 12 meV.", "Electrons, at N: the conductivity mass is 1.2, and α uses ⟨√m⟩² = 1.2. Summed over the polar modes, α is 2.74, and with a mean phonon of 13 meV the length √(ħ/2mω) is 15.5 Å. The polaron is bound by 37.4 meV, and its mass is 2.1.", "Holes, at N: the conductivity mass is 0.67, and α uses ⟨√m⟩² = 0.76. Summed over the polar modes, α is 2.18, and with a mean phonon of 13 meV the length √(ħ/2mω) is 19.5 Å. The polaron is bound by 29.5 meV, and its mass is 1.1. With the band's anisotropy, the coupling is taken to add to the polaron's mass as α = 2.54 would in a round band. By direction and band, the masses run from about 0.35 to 1.5 or more, so one mass stands for them only roughly."]}, "run_times": {"this_property": ["r²SCAN+rVV10 finite-difference Γ-point phonons with their ground state (8 atoms, 4×4×4 k-mesh): 93 s on 4 vCPUs (Intel Xeon Platinum 8375C).", "r²SCAN DFPT permittivity and Born charges with their ground state (8 atoms, 4×4×4 k-mesh, further k-points of its own for the field's response): 64 s on 4 vCPUs (Intel Xeon Platinum 8223CL).", "r²SCAN+rVV10 single point with band energies (8 atoms, 32 k-points, bands at 49 k-points): 21 s on 4 vCPUs (AMD EPYC).", "Together these used 12 vCPU-minutes."]}}